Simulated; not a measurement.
{"formula": "CsKHI3", "space_group": "Cmcm", "property": "Bader charges", "method": {"name": "r²SCAN+rVV10, with Bader's analysis of the density", "program": "our DFT code", "known_error": "In our tests on over 100 crystals, our DFT code's and VASP's mean charges of an element differed by 0.01 e in the median, and by about 0.3 e at most, in perchlorates, where our DFT code's match a calculation with all the electrons."}, "notes": ["Sites are numbered by element in the order of the structure's list, and are given only where an element's atoms differ by 0.05 e or more.", "A Bader charge is not an oxidation state: in a salt it's usually smaller, and in an alloy it also counts how the atoms share the space.", "Our own script averages the atoms' charges, and gives any maximum of the density on a bond between two like atoms of a non-metal or metalloid to those atoms.", "The values leave out spin–orbit coupling.", "The remaining notes are on the crystal's structure and ground state.", "The gap of a halide in r²SCAN+rVV10 is typically 25 to 35% too narrow, by our tests.", "With spin–orbit coupling a gap in r²SCAN+rVV10 is usually too narrow, so it needn't be nearer the real one than the gap without."], "structure": {"cell": {"a": 5.302, "b": 17.378, "c": 11.387}, "sites": [["Cs", "4c", 0, 0.257, 0.25], ["K", "4a", 0, 0, 0], ["H", "4c", 0, 0.627, 0.25], ["I", "4c", 0, 0.9031, 0.25], ["I", "8f", 0, 0.3695, 0.5812]], "relaxed_in": "r²SCAN+rVV10", "starting_structure": "a calculated one from the Alexandria database"}, "values": {"mean_charges_e": {"Cs": 0.83, "K": 0.83, "H": 0.1, "I": -0.58}, "charges_of_unlike_sites_e": {"I1": -0.81, "I2": -0.47}, "mean_basin_volumes_Å3": {"Cs": 41.3, "K": 23.3, "H": 5.6, "I": 61.1}}, "ground_state": {"method": "r²SCAN+rVV10", "program": "our DFT code", "energy_above_hull_meV_per_atom": 66, "magnetic_order": "none"}, "notes_on_the_results": {"notes": ["The basins leave out 3% of the cell, where the density is under 0.001 electrons per bohr³."]}, "run_times": {"this_property": ["Our DFT code, r²SCAN+rVV10 single point with Bader charges (12 atoms, 96 k-points): 61 s on 4 vCPUs (Intel Xeon)."]}}